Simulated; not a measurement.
{"formula": "NbWO5", "space_group": "C2/c", "property": "vacancy", "of": {"defect": "O vacancy", "charge": 0}, "method": {"name": "r²SCAN+U (U = 3 eV on W) supercell, relaxed in a fixed cell", "program": "dft", "known_error": ""}, "notes": ["Only the neutral defect was calculated, though in a crystal with a gap a charged one may cost less.", "An element's sites are numbered in the order in which the structure lists them.", "The values leave out spin–orbit coupling.", "The remaining notes are on the crystal's structure and ground state.", "The gap in r²SCAN+U may be too narrow, but a U on Mo or W can also open a gap in a crystal that is really a metal.", "The magnetic orders were compared without spin–orbit coupling, which is strong on W, and can change which is lowest.", "r²SCAN+U can choose the wrong magnetic order, or give one to a crystal that really has none.", "A U can give moments to a compound with one d electron that really has none, as it does the metal SrVO₃, and VO₂, whose ions really pair."], "caution": "Some of these results are doubtful; see the notes after them.", "values": {"formation_energy_with_its_atom_put_in_its_element_eV": null, "element_as": null, "change_of_net_moment_muB": null}, "structure": {"cell": {"a": 8.444, "b": 6.241, "c": 7.198, "beta": 115.28}, "sites": [["Nb", "4e", 0, 0.4767, 0.25], ["W", "4a", 0, 0, 0], ["O", "4e", 0, 0.142, 0.25], ["O", "8f", 0.0183, 0.3141, 0.9511], ["O", "8f", 0.2438, 0.032, 0.633]], "relaxed_in": "r²SCAN+U (U = 3 eV on W)", "starting_structure": "a calculated one from the Alexandria database"}, "ground_state": {"method": "r²SCAN+U", "program": "dft", "energy_above_hull_meV_per_atom": 32, "magnetic_order": "antiferromagnetic"}, "notes_on_the_results": {"notes": ["Those differ slightly, which adds to the error of any difference between the runs, and can by itself fail a check.", "Its energy isn't settled. The crystal itself has a lower form, into which the defect lets it relax. With the atom put back, the supercell of 84 atoms relaxes to 6 meV per atom under the crystal, or 0.50 eV in all. There O has moved furthest, by 0.31 Å, and to within 0.1 Å the space group is P1. In a supercell of 84 atoms that repeats every 10.3 Å, the calculation gave 4.09 eV for the vacancy on O2, against O₂'s fitted energy. The vacancy is set against the supercell relaxed without it, which lies 0.50 eV under the undistorted crystal. A lone vacancy's energy in this crystal may be very different, so nothing here counts as a value. A learned potential (PET-OMat) gave DFT its first guess."]}, "run_times": {"this_property": ["The learned potential PET-OMat, relaxations of a supercell with a vacancy (83 atoms, 6 defect positions): 4.8 min on 16 vCPUs (AMD EPYC).", "r²SCAN+U relaxation in a fixed cell, 28 runs (8 k-points, spin-polarised): from 2.1 min (84 atoms, 8 steps) to 8.7 min (83 atoms, 13 steps) on 16 vCPUs (AMD EPYC), summing to 1.8 h.", "r²SCAN+U single point (28 atoms, 24 k-points, spin-polarised): 47 s on 4 vCPUs (AMD EPYC).", "r²SCAN+U single point, 8 runs (spin-polarised): from 32 s (28 atoms, 54 k-points) to 2.0 min (83 atoms, 18 k-points) on 16 vCPUs (AMD EPYC), summing to 13 min.", "r²SCAN+U relaxation in a fixed cell (83 atoms, 8 k-points, spin-polarised, 16 steps): 34 min on 16 vCPUs (AMD EPYC).", "Together these used 42 vCPU-hours.", "Its runs, timed or not, include those on the perfect crystal, but not any shared ones behind its element's energy."]}}